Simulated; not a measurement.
{"material": "Y₅Sn₃ on 3C-SiC(001)", "family": "contacts to silicon carbide", "design": {"semiconductor": "3C-SiC", "face": "(001)", "contact": "Y5Sn3"}, "name": "Y₅Sn₃ on 3C-SiC(001)", "semiconductor": "3C-SiC", "semiconductor_face": "(001)", "contact": "Y5Sn3", "contact_structure": "relaxed from COD 1527516", "contact_space_group": "P6_3/mcm", "spin": "none, so any magnetic order is left out", "terminating_element": null, "segregated_element": null, "method": "Periodic cells of alternating semiconductor and contact, each with two interfaces and its own orientation of the contact, which takes the strain. The learned potential PET-MAD chose each cell's endings and arrangement. Our DFT code then relaxed all but the semiconductor's middle in r²SCAN (PAW, 480 eV). A barrier joins r²SCAN's Fermi level to the bulk's HSE06 band edges through the electrostatic potential in that middle, with spin–orbit coupling in the valence edge. It and the interface energy are means of the cell's two interfaces. The interface energy is against the bulk semiconductor and the strained contact, whose strain energy is the learned potential's, at the chemical potentials given, which are in the middle of any range that is left free, and against the pure element for any added atoms. That with no reservoir has each cell at the potentials that favour it least, of those that the two crystals allow. A relaxation has settled once its forces are under 0.12 eV/Å and the next step promises under 0.03 eV, or once they are under 0.35 eV/Å and two steps have gained under 0.03 eV.", "check_against_measurements": {"summary": "This method failed its comparison with measurements on such contacts. Against 8 published barriers of cleanly laid or reacted contacts on bare 6H-SiC, it was 0.39 eV off (root mean square), and 0.18 eV too high on average. Seven more, on oxygen-covered 3C-SiC, were 0.71 eV too low. Over all 15, the difference between two contacts was 0.51 eV off, which is worse than the 0.41 eV of predicting none, and had the right sign in only 12 of 23 pairs that differ by 0.2 eV or more. Most compounds, and interface energies, are unchecked. The calculated gaps are 0.11 to 0.14 eV under the measured ones in Hara's thesis (Kyoto University). So these values are this method's, and aren't known to be a real contact's.", "properties": {}}, "notes": ["with one cell, the barrier is that of the arrangement found, and another search could give a different one", "every interface is clean and at 0 K; the search lets the outer 3 to 4 Å of each crystal mix, which for a reactive metal can take up most or all of the contact, as that may be only 11 Å thick", "the search is short and can miss the lowest arrangement, and the barriers have no image lowering or band bending", "the k-mesh is shifted to leave out the zone's centre, so states at a band's very edge aren't sampled; a negative barrier means that the Fermi level lies in the band, and its size is rough", "VASP supplied the band edges' small steps from the k-mesh to the true extrema, and the spin–orbit shift"], "electron_barrier_eV": 0.45, "hole_barrier_eV": 1.77, "hse06_band_gap_eV": 2.22, "interface_energy_J_per_m2": 1.66, "interface_energy_with_no_reservoir_J_per_m2": 1.91, "values_are": "means over the cells", "cells_without_a_result": 0, "barrier_standard_error_eV": 0.31, "barrier_standard_error_is": "from the difference between a cell's two interfaces", "chemical_potentials_against_the_elements_eV": {"Si": -0.36, "C": -0.36, "Y": -0.75, "Sn": -1.25}, "cells": [{"contact_face": "(10-10)", "contact_strains_percent": [3.1, -6.6], "area_angstrom2": 56.9, "formula": "C54Si59Sn12Y20", "electron_barrier_eV": 0.45, "hole_barrier_eV": 1.77, "interface_energy_J_per_m2": 1.66, "rough_electron_barriers_at_the_semiconductors_upper_and_lower_faces_from_the_field_in_its_middle_eV": [0.14, 0.76], "k_mesh": [4, 4, 1], "largest_force_eV_per_angstrom": 0.09, "relaxation_settled": true, "thickest_mixed_layer_angstrom": 0.0, "contact_atoms": 32, "contact_atoms_over_3.6_angstrom_from_the_semiconductors": 20, "structure_from_the_learned_potential": {"lattice_angstrom": [[6.157, 0.0, 0.0], [0.0, 9.236, 0.0], [0.009, 1.53, 37.332]], "species": ["Sn", "Sn", "Y", "Y", "Y", "Y", "Y", "Sn", "Sn", "Y", "Si", "Si", "Si", "Si", "Si", "C", "C", "C", "C", "C", "C", "Si", "Si", "Si", "Si", "Si", "Si", "C", "C", "C", "C", "C", "C", "Si", "Si", "Si", "Si", "Si", "Si", "C", "C", "C", "C", "C", "C", "Si", "Si", "Si", "Si", "Si", "Si", "C", "C", "C", "C", "C", "C", "Si", "Si", "Si", "Si", "Si", "Si", "C", "C", "C", "C", "C", "C", "Si", "Si", "Si", "Si", "Si", "Si", "C", "C", "C", "C", "C", "C", "Si", "Si", "Si", "Si", "Si", "Si", "C", "C", "C", "C", "C", "C", "Si", "Si", "Si", "Si", "Si", "Si", "C", "C", "C", "C", "C", "C", "Si", "Si", "Si", "Si", "Si", "Si", "C", "C", "C", "C", "C", "C", "Si", "Si", "Si", "Si", "Si", "Si", "Sn", "Sn", "Y", "Y", "Y", "Y", "Sn", "Sn", "Y", "Y", "Y", "Y", "Y", "Y", "Sn", "Sn", "Sn", "Sn", "Y", "Y", "Y", "Y"], "cartesian_positions_angstrom": [[3.134, 8.816, -15.435], [6.095, 6.592, -15.434], [6.133, 0.861, -15.368], [3.096, 5.315, -15.366], [6.115, 4.326, -13.242], [3.11, 1.843, -13.238], [1.534, 7.709, -13.088], [0.021, 1.258, -12.352], [3.049, 4.914, -12.353], [4.611, 7.699, -11.02], [1.534, 7.703, -10.336], [1.779, 1.524, -10.322], [1.302, 4.642, -10.32], [4.89, 4.638, -10.295], [4.346, 1.527, -10.293], [4.617, 3.084, -9.285], [1.539, 3.082, -9.277], [4.644, 6.128, -9.256], [4.589, 0.034, -9.256], [1.542, 6.163, -9.231], [1.534, 0.007, -9.23], [6.117, 0.011, -8.2], [3.117, 6.154, -8.2], [6.14, 6.176, -8.166], [3.094, 9.225, -8.167], [3.078, 3.101, -8.163], [0.001, 3.065, -8.164], [6.149, 7.714, -7.087], [3.085, 7.687, -7.087], [3.072, 1.551, -7.08], [0.006, 4.613, -7.08], [3.08, 4.624, -7.078], [6.153, 1.541, -7.079], [1.539, 7.698, -6.0], [4.617, 7.698, -5.99], [4.621, 4.617, -5.988], [4.614, 1.544, -5.988], [1.542, 4.618, -5.988], [1.536, 1.542, -5.988], [1.539, 3.08, -4.896], [1.538, 6.16, -4.902], [1.54, -0.0, -4.902], [4.618, 3.08, -4.896], [4.619, 6.158, -4.899], [4.616, 0.002, -4.899], [3.079, 0.0, -3.81], [3.079, 3.079, -3.81], [3.079, 6.157, -3.81], [6.157, 0.0, -3.81], [6.157, 3.079, -3.81], [6.157, 6.157, -3.81], [3.079, 1.539, -2.721], [3.079, 4.618, -2.721], [3.079, 7.696, -2.721], [6.157, 1.539, -2.721], [6.157, 4.618, -2.721], [6.157, 7.696, -2.721], [4.618, 7.696, -1.633], [4.618, 1.539, -1.633], [4.618, 4.618, -1.633], [1.539, 7.696, -1.633], [1.539, 1.539, -1.633], [1.539, 4.618, -1.633], [4.618, 0.0, -0.544], [4.618, 3.079, -0.544], [4.618, 6.157, -0.544], [1.539, 0.0, -0.544], [1.539, 3.079, -0.544], [1.539, 6.157, -0.544], [0.0, 6.157, 0.544], [0.0, 0.0, 0.544], [0.0, 3.079, 0.544], [3.079, 6.157, 0.544], [3.079, 0.0, 0.544], [3.079, 3.079, 0.544], [0.0, 7.696, 1.633], [0.0, 1.539, 1.633], [0.0, 4.618, 1.633], [3.079, 7.696, 1.633], [3.079, 1.539, 1.633], [3.079, 4.618, 1.633], [1.539, 4.618, 2.721], [1.539, 7.696, 2.721], [1.539, 1.539, 2.721], [4.618, 4.618, 2.721], [4.618, 7.696, 2.721], [4.618, 1.539, 2.721], [1.539, 6.157, 3.81], [1.539, 0.0, 3.81], [1.539, 3.079, 3.81], [4.618, 6.157, 3.81], [4.618, 0.0, 3.81], [4.618, 3.079, 3.81], [3.079, 3.076, 4.891], [3.079, 6.154, 4.897], [3.079, -0.003, 4.894], [6.157, 3.078, 4.897], [6.158, 6.156, 4.891], [6.157, -0.0, 4.894], [3.078, 1.54, 5.986], [6.157, 7.691, 5.986], [6.157, 1.54, 5.995], [3.079, 7.692, 5.995], [0.0, 4.622, 5.997], [3.079, 4.609, 5.996], [1.529, 7.694, 7.071], [4.608, 1.534, 7.072], [1.55, 1.534, 7.072], [4.628, 7.694, 7.072], [1.54, 4.614, 7.08], [4.619, 4.614, 7.08], [1.538, 9.232, 8.165], [4.617, -0.003, 8.166], [1.555, 6.159, 8.181], [1.524, 3.07, 8.181], [4.633, 3.07, 8.181], [4.603, 6.158, 8.182], [0.002, 6.0, 9.194], [3.078, 3.225, 9.196], [3.078, 8.99, 9.226], [6.156, 0.237, 9.229], [0.0, 2.864, 9.329], [3.079, 6.361, 9.331], [3.087, 1.619, 11.229], [0.006, 7.607, 11.23], [4.618, 4.613, 11.367], [1.541, 4.615, 11.369], [0.008, 1.322, 12.011], [3.084, 7.906, 12.016], [0.007, 3.574, 14.1], [3.089, 5.651, 14.102], [3.086, 2.319, 14.127], [0.009, 6.906, 14.129], [0.014, 1.141, 16.039], [3.082, 8.085, 16.045], [4.628, 4.616, 16.729], [1.548, 4.614, 16.727], [3.084, 1.769, 17.134], [0.017, 7.46, 17.137], [0.018, 2.833, 18.924], [3.081, 6.395, 18.927], [1.548, -0.002, 19.399], [4.626, -0.001, 19.309], [0.001, 5.743, 20.01], [3.093, 3.488, 20.012]]}, "structure_relaxed_in_r2scan": {"lattice_angstrom": [[6.157, 0.0, 0.0], [0.0, 9.236, 0.0], [0.006, 1.531, 37.196]], "species": ["Sn", "Sn", "Y", "Y", "Y", "Y", "Y", "Sn", "Sn", "Y", "Si", "Si", "Si", "Si", "Si", "C", "C", "C", "C", "C", "C", "Si", "Si", "Si", "Si", "Si", "Si", "C", "C", "C", "C", "C", "C", "Si", "Si", "Si", "Si", "Si", "Si", "C", "C", "C", "C", "C", "C", "Si", "Si", "Si", "Si", "Si", "Si", "C", "C", "C", "C", "C", "C", "Si", "Si", "Si", "Si", "Si", "Si", "C", "C", "C", "C", "C", "C", "Si", "Si", "Si", "Si", "Si", "Si", "C", "C", "C", "C", "C", "C", "Si", "Si", "Si", "Si", "Si", "Si", "C", "C", "C", "C", "C", "C", "Si", "Si", "Si", "Si", "Si", "Si", "C", "C", "C", "C", "C", "C", "Si", "Si", "Si", "Si", "Si", "Si", "C", "C", "C", "C", "C", "C", "Si", "Si", "Si", "Si", "Si", "Si", "Sn", "Sn", "Y", "Y", "Y", "Y", "Sn", "Sn", "Y", "Y", "Y", "Y", "Y", "Y", "Sn", "Sn", "Sn", "Sn", "Y", "Y", "Y", "Y"], "cartesian_positions_angstrom": [[3.223, 8.747, -15.333], [6.009, 6.653, -15.333], [6.151, 0.892, -15.346], [3.081, 5.272, -15.346], [6.129, 4.295, -13.286], [3.104, 1.867, -13.285], [1.538, 7.699, -13.085], [0.036, 1.274, -12.293], [3.041, 4.888, -12.294], [4.617, 7.697, -11.011], [1.539, 7.698, -10.36], [1.772, 1.521, -10.318], [1.306, 4.639, -10.318], [4.876, 4.637, -10.304], [4.36, 1.522, -10.304], [4.617, 3.08, -9.297], [1.539, 3.08, -9.279], [4.656, 6.124, -9.256], [4.579, 0.036, -9.256], [1.544, 6.154, -9.238], [1.534, 0.006, -9.239], [6.119, 0.012, -8.201], [3.116, 6.148, -8.201], [6.149, 6.177, -8.162], [3.086, 9.218, -8.162], [3.078, 3.105, -8.163], [-0.001, 3.055, -8.163], [6.152, 7.714, -7.083], [3.083, 7.682, -7.083], [3.07, 1.549, -7.082], [0.009, 4.61, -7.083], [3.087, 4.623, -7.076], [6.148, 1.536, -7.076], [1.539, 7.697, -5.999], [4.618, 7.697, -5.992], [4.626, 4.616, -5.988], [4.609, 1.542, -5.988], [1.543, 4.616, -5.99], [1.535, 1.542, -5.99], [1.539, 3.08, -4.895], [1.538, 6.158, -4.901], [1.541, -0.0, -4.902], [4.618, 3.079, -4.895], [4.62, 6.158, -4.898], [4.615, 0.0, -4.899], [3.079, 0.0, -3.81], [3.079, 3.079, -3.81], [3.079, 6.157, -3.81], [6.157, 0.0, -3.81], [6.157, 3.079, -3.81], [6.157, 6.157, -3.81], [3.079, 1.539, -2.721], [3.079, 4.618, -2.721], [3.079, 7.696, -2.721], [6.157, 1.539, -2.721], [6.157, 4.618, -2.721], [6.157, 7.696, -2.721], [4.618, 7.696, -1.633], [4.618, 1.539, -1.633], [4.618, 4.618, -1.633], [1.539, 7.696, -1.633], [1.539, 1.539, -1.633], [1.539, 4.618, -1.633], [4.618, 0.0, -0.544], [4.618, 3.079, -0.544], [4.618, 6.157, -0.544], [1.539, 0.0, -0.544], [1.539, 3.079, -0.544], [1.539, 6.157, -0.544], [0.0, 6.157, 0.544], [0.0, 0.0, 0.544], [0.0, 3.079, 0.544], [3.079, 6.157, 0.544], [3.079, 0.0, 0.544], [3.079, 3.079, 0.544], [0.0, 7.696, 1.633], [0.0, 1.539, 1.633], [0.0, 4.618, 1.633], [3.079, 7.696, 1.633], [3.079, 1.539, 1.633], [3.079, 4.618, 1.633], [1.539, 4.618, 2.721], [1.539, 7.696, 2.721], [1.539, 1.539, 2.721], [4.618, 4.618, 2.721], [4.618, 7.696, 2.721], [4.618, 1.539, 2.721], [1.539, 6.157, 3.81], [1.539, 0.0, 3.81], [1.539, 3.079, 3.81], [4.618, 6.157, 3.81], [4.618, 0.0, 3.81], [4.618, 3.079, 3.81], [3.079, 3.077, 4.895], [3.079, 6.155, 4.903], [3.079, -0.004, 4.902], [6.157, 3.08, 4.903], [6.157, 6.157, 4.895], [6.157, 0.003, 4.902], [3.079, 1.541, 5.99], [6.157, 7.693, 5.99], [6.157, 1.542, 6.002], [3.079, 7.692, 6.002], [0.0, 4.626, 5.992], [3.079, 4.608, 5.992], [1.529, 7.698, 7.085], [4.607, 1.536, 7.086], [1.55, 1.535, 7.085], [4.629, 7.698, 7.086], [1.54, 4.617, 7.08], [4.618, 4.617, 7.08], [1.54, 9.234, 8.174], [4.618, -0.001, 8.175], [1.56, 6.152, 8.179], [1.52, 3.081, 8.179], [4.638, 3.081, 8.18], [4.599, 6.152, 8.18], [0.002, 5.977, 9.191], [3.078, 3.256, 9.192], [3.078, 9.01, 9.252], [6.158, 0.222, 9.253], [0.002, 2.913, 9.352], [3.079, 6.321, 9.352], [3.079, 1.652, 11.2], [0.003, 7.579, 11.2], [4.619, 4.616, 11.377], [1.541, 4.615, 11.387], [0.001, 1.296, 12.029], [3.083, 7.934, 12.03], [-0.007, 3.661, 14.051], [3.092, 5.568, 14.051], [3.077, 2.233, 14.121], [0.008, 6.995, 14.121], [0.007, 1.117, 15.951], [3.08, 8.11, 15.952], [4.622, 4.614, 16.701], [1.543, 4.613, 16.66], [3.048, 1.802, 17.157], [0.04, 7.425, 17.157], [0.027, 2.802, 18.807], [3.06, 6.424, 18.807], [1.544, -0.005, 19.432], [4.622, -0.004, 19.188], [-0.004, 5.739, 19.978], [3.092, 3.488, 19.979]]}}], "notes_on_the_results": {"notes": ["the search could add or remove atoms at the chemical potentials given, as if from a reservoir, and the interface energy includes what that gained; had the two crystals been their only source, with pure elements left over, the same cells would give 1.91 J/m², or less if those elements reacted in turn"]}, "run_times": ["structure search with the learned potential PET-MAD (145 atoms): 721 s on 16 vCPUs (AMD EPYC).", "r²SCAN relaxation in our DFT code (145 atoms): 114 s on 16 vCPUs (AMD EPYC).", "r²SCAN single point in our DFT code (145 atoms): 235 s on 16 vCPUs (AMD EPYC)."]}